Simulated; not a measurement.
{"formula": "ZnS", "space_group": "P6_3mc", "property": "the electronic and static permittivities, Born charges and optical vibrations at Γ", "method": {"name": "the dielectric response, starting from the crystal as relaxed in HSEsol", "program": "our DFT code", "run_in": "HSEsol", "as_run": ["Our DFT code calculated the response to a field and the vibrations at Γ by perturbation theory in HSEsol, for the relaxed crystal."], "by_quantity": ["birefringence: HSEsol, of the electrons alone, at long wavelengths; in size", "refractive index: HSEsol, of the electrons alone, at long wavelengths"], "in_general": "Perturbation theory gives the electronic permittivity and, except in most magnets, the Born charges. Where it can't take the ground state's functional, another stands in. Harmonic vibrations give the ions' part. Against measurements, r²SCAN's electronic permittivity was typically 5% off (HSE06's 2%), at worst 31% high or 66% low, and the top frequency 3%. Across 120 crystals, r²SCAN's static permittivity was typically 4% off below 20, and 21% above. Our DFT code gives the electrons' response and force constants. A repeat uses VASP. Our own scripts take slopes where runs give only forces or Berry phases, impose symmetry and sum rules, find the modes, and apply Gonze and Lee's formulas."}, "notes": ["Our DFT code calculated the response to a field and the vibrations at Γ by perturbation theory in HSEsol, for the relaxed crystal."], "values": {"electronic_permittivity": 5.21, "static_permittivity": 8.0, "refractive_index": 2.282, "birefringence": 0.021, "lowest_optical_vibration_at_Γ_in_cm⁻¹": 72, "highest_vibration_at_Γ_without_the_longitudinal_shift_in_cm⁻¹": 345, "highest_vibration_at_Γ_with_the_longitudinal_shift_in_cm⁻¹": 354}, "structure": {"cell": {"a": 3.791, "c": 6.209}, "sites": [["Zn", "2b", "1/3", "2/3", 0], ["S", "2b", "1/3", "2/3", 0.3747]], "relaxed_in": "HSEsol", "starting_structure": "a measured one from the Crystallography Open Database"}, "notes_on_the_results": {"notes": ["Electronic permittivity ε∞, with the ions held: 5.18 in the plane of a and b and 5.27 along c, with a mean of 5.21. Well below the gap and above the vibrations, the mean gives a refractive index of 2.282, and the birefringence is 0.021, with the higher index for a field along c.", "Born charges in e, as means over directions: Zn +1.96, S −1.96. For a shift and a field along c they are +2.02 and −2.02.", "Static permittivity, with the ions free and the cell held: 7.87 in the plane of a and b and 8.34 along c, with a mean of 8.03. Of the 2.82 that the ions add to the mean, 1.80 comes from the vibration at 286 cm⁻¹ (kinetic energy 67% S and 33% Zn) and 1.02 from that at 281 cm⁻¹ (67% S and 33% Zn). The polar vibrations' mean frequency, weighted by what each adds and taken over inverse squares, is 284 cm⁻¹.", "Optical vibrations at Γ, without the longitudinal shift, in cm⁻¹: 72 (×2), 200, 281*, 286* (×2), 292 (×2), 345. Those marked * are infrared-active. The lowest one's kinetic energy is 75% Zn and 25% S, and the highest one's 97% S. With the field that a long polar wave brings, the highest frequency in any direction is 354 cm⁻¹, and that vibration's kinetic energy is 67% S and 33% Zn."]}, "run_times": {"this_calculation": ["Our DFT code, HSEsol DFPT Γ-point phonons with their ground state (4 atoms, 245 k-points): 86 s on 16 vCPUs (Intel Xeon).", "Our DFT code, HSEsol single point (4 atoms, 75 k-points): 12 s on 16 vCPUs (Intel Xeon).", "Our DFT code, HSEsol DFPT permittivity and Born charges with their ground state (4 atoms, 75 k-points, 600-point k-mesh for the field's response in a reduced basis, 32-point k-mesh for the exact exchange in that response): 6.0 min on 16 vCPUs (Intel Xeon).", "Together these used 2.0 vCPU-hours."]}}